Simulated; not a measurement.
{"formula": "MgHgSe2", "space_group": "Pmn2_1", "property": "electronic permittivity and Born charges", "method": {"name": "HSE06 perturbation theory, with the ions held, on the structure from r²SCAN+rVV10", "program": "our DFT code", "known_error": "In our tests of HSE06 on 19 crystals without moments, the electronic permittivity was typically 2% from the measured one, and at worst 35% too low."}, "notes": ["Those differ slightly, which adds to the error of any difference between the runs, and can by itself fail a check.", "The indices and the reflectance, at normal incidence, hold well below the gap and above the vibrations, and the polarisability is by Clausius and Mossotti's relation. A single permittivity is a mean over directions, and the single index and the reflectance follow from the mean electronic permittivity. The principal indices are listed lowest first, and the birefringence is their spread.", "Tensors have x along a and y in the plane of a and b, and a Born tensor is that of the atom at its site's listed position, with a row for each direction of the field. An element's sites are numbered in the structure's order.", "The structure's stability wasn't tested in HSE06.", "The values leave out spin–orbit coupling.", "The remaining notes are on the crystal's structure and ground state.", "Without spin–orbit coupling, a narrow gap in r²SCAN+rVV10 of a compound of Sb, Te, Hg or Tl can be too wide as well as too narrow."], "caution": "Some of these results are doubtful; see the notes after them.", "values": {"electronic_permittivity": 6.25, "refractive_index": 2.5, "principal_refractive_indices": [2.469, 2.478, 2.553], "birefringence": 0.084, "reflectance_below_the_gap": 0.184, "electronic_polarisability_Å3_per_formula_unit": 16.7, "electronic_permittivity_tensor": [[6.52, 0, 0], [0, 6.14, 0], [0, 0, 6.1]], "born_charges_e": [{"site": "Mg", "mean": 1.98, "tensor": [[1.84, 0, 0], [0, 2.09, -0.23], [0, 0.43, 2.01]]}, {"site": "Hg", "mean": 2.61, "tensor": [[2.83, 0, 0], [0, 2.46, 0.25], [0, -0.38, 2.53]]}, {"site": "Se1", "mean": -2.4, "tensor": [[-2.66, 0, 0], [0, -2.21, 0.07], [0, -0.02, -2.34]]}, {"site": "Se2", "mean": -2.19, "tensor": [[-2.02, 0, 0], [0, -2.34, -0.14], [0, 0.05, -2.21]]}]}, "structure": {"cell": {"a": 4.28, "b": 8.49, "c": 6.04}, "sites": [["Mg", "2a", 0, 0.1226, 0], ["Hg", "2a", 0, 0.6329, 0.0058], ["Se", "2a", 0, 0.3696, 0.2439], ["Se", "2a", 0, 0.8865, 0.266]], "relaxed_in": "r²SCAN+rVV10", "starting_structure": "a calculated one from the Alexandria database"}, "ground_state": {"method": "r²SCAN+rVV10", "program": "our DFT code", "energy_above_hull_meV_per_atom": 35, "magnetic_order": "none"}, "repeats": [{"of": "the electrons' response", "report": ["Electronic permittivity: no result. By our estimate, VASP's finite fields in HSE06 would take longer for this cell and gap than we allow."]}], "notes_on_the_results": {"notes": ["The field's first k-mesh was too coarse, so HSE06's response is from a finer one.", "Where the gap without exact exchange is narrow or closed, as it is here, HSE06's electronic permittivity can be far off."]}, "run_times": {"this_property": ["Our DFT code, HSE06 single point (8 atoms, 36 k-points): 18 s on 16 vCPUs (AMD EPYC).", "Our DFT code, HSE06 DFPT permittivity and Born charges with their ground state (8 atoms, 36 k-points): 19 min on 16 vCPUs (AMD EPYC).", "Our DFT code, r²SCAN DFPT permittivity and Born charges with their ground state (8 atoms, 36 k-points): 2.0 min on 4 vCPUs (AMD EPYC).", "Our DFT code, r²SCAN DFPT permittivity and Born charges with their ground state (8 atoms, 108 k-points, 256-point k-mesh for the density and further k-points of its own for the field's response): 4.6 min on 4 vCPUs (Intel Xeon Platinum 8488C).", "Our DFT code, HSE06 DFPT permittivity and Born charges with their ground state (8 atoms, 128 k-points, further k-points of its own for the field's response): 6.2 min on 32 vCPUs (AMD EPYC).", "Together these used 9.0 vCPU-hours."]}}